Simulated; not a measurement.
{"formula": "YTeO4F", "space_group": "C2/m", "property": "Bader charges", "method": {"name": "r²SCAN, with Bader's analysis of the density", "program": "our DFT code", "known_error": "In our tests on over 100 crystals, our DFT code's and VASP's mean charges of an element differed by 0.01 e in the median, and by about 0.3 e at most, in perchlorates, where our DFT code's match a calculation with all the electrons."}, "notes": ["Sites are numbered by element in the order of the structure's list, and are given only where an element's atoms differ by 0.05 e or more.", "A Bader charge is not an oxidation state: in a salt it's usually smaller, and in an alloy it also counts how the atoms share the space.", "Our own script averages the atoms' charges, and gives any maximum of the density on a bond between two like atoms of a non-metal or metalloid to those atoms.", "The values leave out spin–orbit coupling.", "The remaining notes are on the crystal's structure and ground state.", "The gap in r²SCAN is typically 20 to 30% too narrow, by our tests."], "values": {"mean_charges_e": {"Y": 2.38, "Te": 3.25, "O": -1.21, "F": -0.8}, "charges_of_unlike_sites_e": {"O1": -1.15, "O2": -1.19, "O3": -1.25}, "mean_basin_volumes_Å3": {"Y": 12.0, "Te": 12.9, "O": 16.9, "F": 15.9}}, "structure": {"cell": {"a": 9.302, "b": 7.248, "c": 6.958, "beta": 106.18}, "sites": [["Y", "4i", 0.202, 0, 0.1125], ["Te", "4i", 0.3494, 0, 0.7083], ["O", "4i", 0.2244, 0, 0.4593], ["O", "4i", 0.4538, 0, 0.2736], ["O", "8j", 0.1942, 0.3149, 0.1386], ["F", "4i", 0.0229, 0, 0.8327]], "relaxed_in": "r²SCAN", "starting_structure": "a calculated one from the Alexandria database"}, "ground_state": {"method": "r²SCAN", "program": "our DFT code", "energy_above_hull_meV_per_atom": 126, "magnetic_order": "none"}, "notes_on_the_results": {"notes": ["The basins leave out 4% of the cell, where the density is under 0.001 electrons per bohr³."]}, "run_times": {"this_property": ["Our DFT code, r²SCAN single point with Bader charges (14 atoms, 192 k-points): 7 s on 16 vCPUs (AMD EPYC)."]}}